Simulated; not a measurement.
{"formula": "CdZn4S5", "space_group": "P3m1", "property": "point defect", "of": {"defect": "Zn on Cd's site", "site": ["Cd", "1a", 0, 0, 0]}, "method": {"name": "HSE06 supercell at one k-point, with the atoms held where r²SCAN left them after a search in PBEsol, and corrected for its size", "program": "VASP 6.6.1, with our DFT code for the band gap and the permittivities, and pydefect 0.10.1 for the correction"}, "notes": ["An electron that might trap itself beside it wasn't sought.", "The remaining notes are on the crystal's structure and ground state.", "The gap in r²SCAN is typically 20 to 30% too narrow, by our tests."], "caution": "Some of these results are doubtful; see the notes after them.", "values": {"stable_charges": null, "transition_levels": null}, "structure": {"cell": {"a": 3.864, "c": 31.972}, "sites": [["Cd", "1a", 0, 0, 0], ["Cd", "1a", 0, 0, 0.2094], ["Zn", "1a", 0, 0, 0.4092], ["Zn", "1a", 0, 0, 0.6029], ["Zn", "1a", 0, 0, 0.7966], ["Zn", "1b", "1/3", "2/3", 0.1027], ["Zn", "1b", "1/3", "2/3", 0.3123], ["Zn", "1b", "1/3", "2/3", 0.506], ["Zn", "1b", "1/3", "2/3", 0.6998], ["Zn", "1b", "1/3", "2/3", 0.8932], ["S", "1a", 0, 0, 0.0791], ["S", "1a", 0, 0, 0.2885], ["S", "1a", 0, 0, 0.4822], ["S", "1a", 0, 0, 0.676], ["S", "1a", 0, 0, 0.8697], ["S", "1b", "1/3", "2/3", 0.1754], ["S", "1b", "1/3", "2/3", 0.3854], ["S", "1b", "1/3", "2/3", 0.5791], ["S", "1b", "1/3", "2/3", 0.7728], ["S", "1b", "1/3", "2/3", 0.9659]], "relaxed_in": "r²SCAN", "starting_structure": "a calculated one from the Materials Project"}, "ground_state": {"method": "r²SCAN", "program": "our DFT code", "energy_above_hull_meV_per_atom": 23, "magnetic_order": "none"}, "notes_on_the_results": {"notes": ["Charges from +2 to −2 were calculated, in a supercell of 180 atoms whose images lie 11.6 Å apart. There, at one mean-value k-point, away from Γ, VASP relaxed 17 defect structures with PBEsol, and then, with r²SCAN, the best at each charge that the defect held. A relaxation stops, often at its first step in the second functional, once it is predicted to gain under 4 meV more in the first or 8 meV in the second, and that gain is counted. One that runs out of steps may have up to 50 meV left. The size correction (after Kumagai and Oba) uses a static permittivity of 8.5 to 8.8 by axis. Of two sites it is on the one that is lowest at a charge of 0, by 0.00 eV in PBEsol. Its other charges were started only there, and on another site its levels may differ.", "VASP then ran HSE06 on two of the defect's structures and on the perfect cell, with the atoms held. Those are the states that were stable in r²SCAN or might become so, and the hybrid hasn't tested any other charge. The valence-band top is the perfect cell's highest level, moved by r²SCAN's step from its k-point to the true top, and the gap of 2.6 eV is HSE06's by our DFT code.", "Its levels in HSE06 aren't settled, since not every run finished soundly.", "Counting from the valence-band top, the study from r²SCAN's energies, in the same gap, has no level in the gap.", "These further numbers aren't settled. HSE06 has only a state at a charge of 0, and so no level."], "on_the_method": {"known_error": "This sort of defect wasn't checked systematically, but donors' levels deeper than 0.1 eV were 0.3 eV from measured ones on average, and anion vacancies' 0.5 eV."}}, "run_times": {"this_property": ["Our DFT code, r²SCAN single point (20 atoms, 36 k-points): 11 s on 4 vCPUs (Intel Xeon 6975P-C).", "Our DFT code, HSE06 single point (20 atoms, 36 k-points): 73 s on 16 vCPUs (AMD EPYC).", "Our DFT code, r²SCAN single point with band energies (20 atoms, 64 k-points, bands at 4 k-points): 19 s on 4 vCPUs (AMD EPYC).", "Our DFT code, r²SCAN DFPT Γ-point phonons, permittivity and Born charges with their ground state (20 atoms, 49 k-points, further k-points of its own for the field's response): 2.2 min on 16 vCPUs (AMD EPYC).", "pydefect, finite-size charge corrections, 17 runs: 3 to 6 s each on 4 vCPUs, summing to 65 s.", "Its runs, timed or not, include those on the perfect crystal, and the semilocal search for the defect's structures."]}}